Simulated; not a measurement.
{"formula": "BaSrCaSeO6", "space_group": "F-43m", "property": "large polarons", "method": {"name": "r²SCAN, by Fröhlich's model and Feynman's solution of it, from the band masses, the Born charges and the vibrations at Γ", "program": "dft", "known_error": "In our tests on six simple semiconductors and halides, the electrons' coupling lay within 20% of the value that follows from measurements in five (listed by Devreese, arXiv:cond-mat/0004497) and was half of it in CuCl (whose measured phonon we took from memory), and holes, edges of d or f bands and compounds of Pb, Bi or Po weren't tested."}, "notes": ["Spin–orbit coupling is left out. Where an edge is made of the levels of Se, other than s levels, it can change that carrier's mass severalfold, and the other values change with the mass.", "Masses are in electron masses, at the polar phonons' energy from each band edge, and α is the Fröhlich coupling. The model leaves out short-range forces, which can trap a carrier whatever its α.", "The remaining notes are on the crystal's structure and ground state.", "The gap in r²SCAN is typically 20 to 30% too narrow, by our tests."], "caution": "Some of these results are doubtful; see the notes after them.", "values": {"electron_frohlich_coupling": 2.62, "electron_polaron_binding_meV": 148, "electron_polaron_mass_m_e": 0.93, "hole_frohlich_coupling": 5.32, "hole_polaron_binding_meV": 314, "hole_polaron_mass_m_e": null, "mean_longitudinal_polar_phonon_meV": 54}, "structure": {"cell": {"a": 8.111}, "sites": [["Ba", "4a", 0, 0, 0], ["Sr", "4b", 0.5, 0.5, 0.5], ["Ca", "4c", 0.25, 0.25, 0.25], ["Se", "4d", 0.75, 0.75, 0.75], ["O", "24g", 0.5273, 0.25, 0.25]], "relaxed_in": "r²SCAN", "starting_structure": "a calculated one from the Materials Project"}, "ground_state": {"method": "r²SCAN", "program": "dft", "energy_above_hull_meV_per_atom": 10, "magnetic_order": "none"}, "notes_on_the_results": {"notes": ["ε∞ is 3.73 and ε₀ is 18.6, and 1/ε∞ − 1/ε₀, as a mean over directions, is 0.214. The longitudinal polar modes that screen most lie between 21 and 89 meV. One mean stands for them only roughly.", "Electrons, at Γ: the conductivity mass is 0.55, and α uses ⟨√m⟩² = 0.55. Summed over the polar modes, α is 2.62, and with a mean phonon of 54 meV the length √(ħ/2mω) is 11.3 Å. The polaron is bound by 148 meV, and its mass is 0.93.", "Holes, at Γ: the conductivity mass is 2.3, and α uses ⟨√m⟩² = 2.3, over 3 bands. Summed over the polar modes, α is 5.32, and with a mean phonon of 54 meV the length √(ħ/2mω) is 5.6 Å. The polaron is bound by 314 meV, and its mass is 12. With the band's anisotropy, the coupling is taken to add to the polaron's mass as α = 5.58 would in a round band. The bands' mixing, which is left out, would make the polaron heavier. By direction and band, the masses run from about 1.1 to 14 or more, so one mass stands for them only roughly. The polaron's mass counts as no value, since at so strong a coupling it rises steeply with any error in α, and the carrier may trap itself.", "The lowest vibration at Γ, at 31 cm⁻¹, is too near zero to tell whether the crystal would distort.", "The remaining notes are on the crystal's structure and ground state.", "Learned potentials relaxed some other structures of this formula and put them higher, and DFT didn't calculate them, so one may still be lower."]}, "run_times": {"this_property": ["r²SCAN DFPT Γ-point phonons, permittivity and Born charges with their ground state (10 atoms, 4×4×4 k-mesh, further k-points of its own for the field's response): 39 s on 4 vCPUs (AMD EPYC).", "r²SCAN single point with band energies (10 atoms, 4×4×4 k-mesh, bands at 49 k-points): 12 s on 4 vCPUs (AMD EPYC).", "Together these used 3.4 vCPU-minutes."]}}